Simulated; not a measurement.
{"formula": "Y7Co2Bi2", "space_group": "Imm2", "property": "Bader charges", "method": {"name": "r²SCAN, with Bader's analysis of the density", "program": "our DFT code", "known_error": "In our tests on over 100 crystals, our DFT code's and VASP's mean charges of an element differed by 0.01 e in the median, and by about 0.3 e at most, in perchlorates, where our DFT code's match a calculation with all the electrons."}, "notes": ["Sites are numbered by element in the order of the structure's list, and are given only where an element's atoms differ by 0.05 e or more.", "A Bader charge is not an oxidation state: in a salt it's usually smaller, and in an alloy it also counts how the atoms share the space.", "Our own script averages the atoms' charges, and gives any maximum of the density on a bond between two like atoms of a non-metal or metalloid to those atoms.", "Electrons between the atoms, as in an electride, count as an atom's unless the density has a maximum there.", "The values leave out spin–orbit coupling.", "The remaining notes are on the crystal's structure and ground state.", "r²SCAN puts the magnetic metals Cr, Fe and Co too low in energy beside many of their compounds, so one that has been made can seem unstable, most of all where that element is among its competing phases.", "r²SCAN can give a metal moments that are too large, or that the real one lacks, and can choose the wrong order."], "caution": "The crystal's structure or ground state is in some doubt; see the notes after the results.", "structure": {"cell": {"a": 3.764, "b": 16.313, "c": 9.887}, "sites": [["Y", "2a", 0, 0, 0], ["Y", "4d", 0, 0.1285, 0.4268], ["Y", "4d", 0, 0.311, 0.6255], ["Y", "4d", 0, 0.3511, 0.2781], ["Co", "4d", 0, 0.2427, 0.9248], ["Bi", "2a", 0, 0, 0.6706], ["Bi", "2b", 0, 0.5, 0.7574]], "relaxed_in": "r²SCAN", "starting_structure": "a calculated one from the Alexandria database"}, "values": {"mean_charges_e": {"Y": 1.27, "Co": -2.7, "Bi": -1.76}, "charges_of_unlike_sites_e": {"Y1": 1.07, "Y2": 1.43, "Y3": 1.21, "Y4": 1.28, "Bi1": -1.7, "Bi2": -1.83}, "mean_basin_volumes_Å3": {"Y": 20.7, "Co": 36.2, "Bi": 43.0}}, "ground_state": {"method": "r²SCAN", "program": "our DFT code", "energy_above_hull_meV_per_atom": 96, "magnetic_order": "antiferromagnetic", "kind_of_order_is_decided_in_this_method": false}, "notes_on_the_results": {"notes": ["The remaining notes are on the crystal's structure and ground state.", "The magnetic order is undecided, since the lowest states are too close to rank with confidence."]}, "run_times": {"this_property": ["Our DFT code, r²SCAN single point with Bader charges (22 atoms, 160 k-points, spin-polarised): 4.8 min on 16 vCPUs (AMD EPYC)."]}}